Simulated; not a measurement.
{"formula": "CaTeO4", "space_group": "I4_1/a", "property": "band gap under pressure", "method": {"name": "r²SCAN, from cells of slightly less and more volume with the shape and atoms relaxed, at 0 K", "program": "dft", "known_error": "In our tests of r²SCAN on nine mostly stiff crystals without moments, the gap's dE/d ln V was on average 1.0 eV from the measured one and its dE/dP 7 meV per GPa, though a soft crystal's error per GPa can be many times that."}, "notes": ["The slopes leave out spin–orbit coupling, which can change them.", "The remaining notes are on the crystal's structure and ground state.", "The gap in r²SCAN is typically 20 to 30% too narrow, by our tests."], "structure": {"origin_choice": 2, "cell": {"a": 5.262, "c": 11.422}, "sites": [["Ca", "4a", 0, 0.25, 0.125], ["Te", "4b", 0, 0.25, 0.625], ["O", "16f", 0.165, 0.0056, 0.7098]], "relaxed_in": "r²SCAN", "starting_structure": "a calculated one from the Open Quantum Materials Database"}, "values": {"gap_slope_with_pressure_meV_per_GPa": 17.9, "gap_slope_with_log_volume_eV": -1.53, "least_direct_gap_slope_with_log_volume_eV": -1.53, "hydrostatic_bulk_modulus_GPa": 85.3}, "ground_state": {"method": "r²SCAN", "program": "dft", "energy_above_hull_meV_per_atom": 56, "band_gap_eV": 2.95, "band_gap_with_spin_orbit_eV": 2.96, "magnetic_order": "none"}, "notes_on_the_results": {"notes": ["With 2% less and more volume (steps of 0.02 in ln V), and the shape and atoms relaxed, the pressure changes by +1.79 and −1.62 GPa, which is a bulk modulus of 85.3 GPa. Each 1% of volume changes a by 0.27% and c by 0.45%.", "The r²SCAN gap changes by +31 meV when squeezed and by −30 meV when stretched, so dE/d ln V is −1.53 eV and dE/dP is 17.9 meV per GPa.", "The gap stays direct, so the least direct gap has nearly the same slope.", "The remaining notes are on the crystal's structure and ground state.", "The crystal lies 56 meV per atom above another structure of this formula, one from the Materials Project in space group Pbcn."]}, "run_times": {"this_property": ["r²SCAN relaxation in a fixed cell, 5 runs (12 atoms, 245 k-points): from 7 s (1 step) to 15 s (4 steps) on 16 vCPUs (Intel Xeon), summing to 50 s.", "r²SCAN single point with band energies, 3 runs (12 atoms, 75 k-points, bands at 24 k-points): 14 to 15 s each on 4 vCPUs (Intel Xeon), summing to 44 s.", "Together these used 16 vCPU-minutes."]}}